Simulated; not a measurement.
{"formula": "GaN", "crystal": "GaN", "space_group": "P6_3mc", "property": "how much a point defect lowers the lattice thermal conductivity", "of": {"defect": "Cu on Ga's site", "site": "2b (0.3333, 0.6667, 0)", "charge": 0, "unpaired_electrons": 2, "guest's_distance_from_that_site_in_r²SCAN_Å": 0.07, "masses_amu": {"Cu": 63.5, "Ga": 69.7}, "1e20_per_cm3_as_percent_of_the_atoms": 0.11}, "series": ["Defects on Ga's site in GaN, at a charge of 0, as scatterers of heat", "Cu on Ga's site in GaN, at each charge, as a scatterer of heat", "Cu on Ga's site in different crystals, at a charge of 0, as a scatterer of heat"], "method": {"programs": "VASP 6.6.1 for the forces, phono3py 4.13 for three-phonon scattering and the Boltzmann equation, FourPhonon 1.3 for four-phonon scattering, and our own scripts for the sum over the three lowest branches, isotope scattering (by Tamura's formula), relaxations, force constants and T-matrix", "steps": ["The defect's spin and starting structure were taken from a separate search of ours in VASP, among several structures. By that search's energies in r²SCAN, set against HSE06's band edges, this is its stable charge for Fermi levels from 0.7 to 1.5 eV above the valence-band top, in a gap of 3.21 eV.", "It was relaxed in r²SCAN in supercells of 72 and 192 sites, and from r²SCAN's structure in HSE06 and in PBEsol in 72, each at that method's own lattice constants, with its spin held. Since one k-point can distort a defect in the small supercell, r²SCAN relaxed it there with 3 symmetric ones, and the force that one alone then leaves was taken out of the other two methods' relaxations. Its distances and stretching constants are given for the large supercell in r²SCAN, and for the small one in the other two. ", "In each of those, force constants were calculated for the guest and its first neighbours, and for any far-moved or spin-bearing atoms and their neighbours, by moves of ±0.02 Å, with symmetry used for equivalent atoms. In r²SCAN's small supercell that was done for the nearest 18 atoms, out to about the second neighbours, and every method takes the outer ones' part from there. HSE06 and PBEsol take the change from the small supercell to the large one from r²SCAN. Further out, to about 9 Å, the change in the force constants comes from the defect's strain and the pure crystal's third-order constants.", "Each phonon's rate of scattering is the T-matrix's, which holds to all orders for one defect in an endless crystal (after Mingo and others, 2010). It's averaged over the defect's orientations, multiplied by the concentration, and added to the phonon's other rates. A rate that is given for a frequency is a weighted mean over the phonons within about 12% of it, each scaled to it as the fourth power (or within about 20% and as the square, for the pure crystal's). So near a sharp resonance it can be far from the rate at that very frequency. Mass and bonds interfere, so their separate parts don't add up to the whole. A resonance here is a frequency at which one scattering channel's phase shift rises through an odd multiple of π/2, where that channel scatters as strongly as it can. It may be sharp or very broad, and is counted only if the shift goes on by at least 0.1π before it falls back. The shifts are found with the crystal's spectrum smoothed over about 0.2% of its highest frequency, so a resonance that needs a sharper feature of that spectrum, such as a flat band's edge, isn't counted. In 200 tests on coarser grids of frequencies and wavevectors, 96% gave the same result within 3%. In the others the lowest resonance moved by up to 60%, or was found on only one grid.", "The pure crystal was relaxed in each method, at 0 K and with no thermal expansion. HSE06's was relaxed in r²SCAN with the hybrid's change in the forces and stress added, as found in a supercell of 72 atoms.", "Its harmonic force constants come from moving each atom by ±0.02 Å, in r²SCAN in a supercell of 192 atoms. HSE06's and PBEsol's are those, plus the method's own difference from r²SCAN in 72 atoms. Each supercell has one k-point, away from Γ, and a cutoff of 420 eV. The dipoles' long-range part has VASP's Born charges in PBEsol, and the electronic permittivity in r²SCAN from our DFT code. It's multiplied by 1.05 in HSE06 and 0.91 in PBEsol, as fitted to their distant force constants.", "Its third- and fourth-order constants were fitted to the forces in small, randomly shaken supercells, in r²SCAN and in PBEsol. HSE06 has no fit of its own. It takes r²SCAN's, with the third order multiplied by 0.99, the ratio of the two methods' cubic forces in one shaken supercell.", "The conductivity is the lattice's alone, with three-phonon, four-phonon and natural isotope scattering, and is a mean over directions unless one is named. Relaxation times were summed over a mesh of 10,935 wavevectors, except in the three lowest branches, which our own script summed over 6,000 distinct ones that crowd towards Γ. There the three- and four-phonon rates are interpolated, with the three-phonon ones near Γ calculated on meshes two and four times as fine. For longer waves than were calculated, both are taken to fall as the square of the frequency. What the full solution of the Boltzmann equation adds to the relaxation times' result was taken from a mesh of 2,025 wavevectors, and the tunnelling between branches was added."], "known_error": "This method missed our pass mark against measurements at 300 K. For 11 impurities that give few free carriers, r²SCAN's added thermal resistivity is typically off by a factor of 1.6, either way, where the mark was 1.5. The worst three are off by 2.5 to 3, and the conductivity itself typically by 22%. Of 21 pairs of their samples that differ clearly, 15 are in the right order. A twelfth impurity gave no result. The change in the force constants is cut off beyond the nearest atoms, in every method alike. Against r²SCAN's own forces for a frozen sound wave, on ten dopants, that put the bonds' part of the scattering off by about 10% in the middle of the acoustic band, and by a typical factor of 1.5 (2.7 at worst) at the lowest frequencies tested, either way. Against published calculations of 12 defects, r²SCAN's added resistivity is within 40% for nine. For three shallow dopants it's about two to four times smaller than theirs, which we haven't explained."}, "results": {"r²SCAN": {"mean_conductivity_at_300_K_W_per_m_K": {"pure": 236, "1e17 per cm³": 236, "1e18 per cm³": 233, "1e19 per cm³": 208, "1e20 per cm³": 115, "1e21 per cm³": 35.5}, "defects_per_cm3_that_lower_it_by": {"a tenth": 8e+18, "half": 9.3e+19}, "with_1e20_defects_per_cm3": {"fall_at_300_K_percent": 51, "added_thermal_resistivity_at_300_K_m_K_per_kW": 4.5, "conductivity_at_300_K_with_part_of_the_scattering_W_per_m_K": {"the change of mass alone": 232, "the change of the bonds alone": 111}, "other_conductivities_W_per_m_K": {"across c, at 300 K": {"pure": 234, "with_defects": 109}, "along c, at 300 K": {"pure": 241, "with_defects": 126}, "at 200 K": {"pure": 388, "with_defects": 154}, "at 400 K": {"pure": 169, "with_defects": 93.2}, "at 600 K": {"pure": 106, "with_defects": 68.4}, "with boundaries that limit free paths to 20 nm, at 300 K": {"pure": 21.3, "with_defects": 17.3}, "with boundaries that limit free paths to 100 nm, at 300 K": {"pure": 61.5, "with_defects": 38.9}, "with boundaries that limit free paths to 1000 nm, at 300 K": {"pure": 147, "with_defects": 71.0}}, "below_which_half_of_the_heat_is_carried_by_relaxation_times_at_300_K": {"frequency_THz": {"pure": 3.5}, "free_path_nm": {"pure": 350}}, "mean_scattering_rates_of_phonons_at_300_K_per_ns": {"1 THz": {"by_the_defects": 0.28, "by_their_mass_alone": 0.00036, "by_their_bonds_alone": 0.28, "in_the_pure_crystal": 1.3}, "1.5 THz": {"by_the_defects": 1.5, "by_their_mass_alone": 0.0019, "by_their_bonds_alone": 1.5, "in_the_pure_crystal": 2.2}, "2 THz": {"by_the_defects": 5.1, "by_their_mass_alone": 0.0062, "by_their_bonds_alone": 5.2, "in_the_pure_crystal": 3.9}, "3 THz": {"by_the_defects": 31, "by_their_mass_alone": 0.038, "by_their_bonds_alone": 33, "in_the_pure_crystal": 12}, "4 THz": {"by_the_defects": 57, "by_their_mass_alone": 0.21, "by_their_bonds_alone": 66, "in_the_pure_crystal": 30}, "6 THz": {"by_the_defects": 33, "by_their_mass_alone": 1.2, "by_their_bonds_alone": 38, "in_the_pure_crystal": 27}}}, "lowest_resonance": {"frequency_THz": 8.0}, "the_guest's_neighbours": [{"to": "2 N", "distance_Å": 1.96, "stretching_constant_eV_per_Å2": 5.9}, {"to": "2 N", "distance_Å": 2.0, "stretching_constant_eV_per_Å2": 3.8}], "Ga's_neighbours_in_the_pure_crystal": [{"to": "4 N", "distance_Å": 1.95, "stretching_constant_eV_per_Å2": 8.2}], "principal_stiffnesses_against_moving_that_atom_alone_eV_per_Å2": {"Cu": [9.1, 10.2, 12.6], "Ga in the pure crystal": [18.7, 19.2, 19.2]}}, "HSE06": {"mean_conductivity_at_300_K_W_per_m_K": {"pure": 234, "1e17 per cm³": 234, "1e18 per cm³": 230, "1e19 per cm³": 200, "1e20 per cm³": 105, "1e21 per cm³": 33.0}, "defects_per_cm3_that_lower_it_by": {"a tenth": 6.3e+18, "half": 7.7e+19}, "with_1e20_defects_per_cm3": {"fall_at_300_K_percent": 55, "added_thermal_resistivity_at_300_K_m_K_per_kW": 5.2, "conductivity_at_300_K_with_part_of_the_scattering_W_per_m_K": {"the change of mass alone": 231, "the change of the bonds alone": 103}, "other_conductivities_W_per_m_K": {"across c, at 300 K": {"pure": 235, "with_defects": 104}, "along c, at 300 K": {"pure": 234, "with_defects": 107}, "at 200 K": {"pure": 390, "with_defects": 141}, "at 400 K": {"pure": 167, "with_defects": 85.6}, "at 600 K": {"pure": 104, "with_defects": 63.0}, "with boundaries that limit free paths to 20 nm, at 300 K": {"pure": 21.5, "with_defects": 17.1}, "with boundaries that limit free paths to 100 nm, at 300 K": {"pure": 60.9, "with_defects": 36.3}, "with boundaries that limit free paths to 1000 nm, at 300 K": {"pure": 144, "with_defects": 62.9}}, "below_which_half_of_the_heat_is_carried_by_relaxation_times_at_300_K": {"frequency_THz": {"pure": 3.4}, "free_path_nm": {"pure": 370}}, "mean_scattering_rates_of_phonons_at_300_K_per_ns": {"1 THz": {"by_the_defects": 0.27, "by_their_mass_alone": 0.00034, "by_their_bonds_alone": 0.27, "in_the_pure_crystal": 1.2}, "1.5 THz": {"by_the_defects": 1.5, "by_their_mass_alone": 0.0018, "by_their_bonds_alone": 1.5, "in_the_pure_crystal": 2.1}, "2 THz": {"by_the_defects": 5.5, "by_their_mass_alone": 0.0059, "by_their_bonds_alone": 5.7, "in_the_pure_crystal": 3.9}, "3 THz": {"by_the_defects": 43, "by_their_mass_alone": 0.036, "by_their_bonds_alone": 47, "in_the_pure_crystal": 12}, "4 THz": {"by_the_defects": 64, "by_their_mass_alone": 0.18, "by_their_bonds_alone": 68, "in_the_pure_crystal": 30}, "6 THz": {"by_the_defects": 40, "by_their_mass_alone": 1.2, "by_their_bonds_alone": 44, "in_the_pure_crystal": 29}}}, "lowest_resonance": {"frequency_THz": 7.5}, "the_guest's_neighbours": [{"to": "1 N", "distance_Å": 1.95, "stretching_constant_eV_per_Å2": 6.7}, {"to": "1 N", "distance_Å": 1.98, "stretching_constant_eV_per_Å2": 5.3}, {"to": "1 N", "distance_Å": 2.0, "stretching_constant_eV_per_Å2": 3.0}, {"to": "1 N", "distance_Å": 2.0, "stretching_constant_eV_per_Å2": 2.2}], "Ga's_neighbours_in_the_pure_crystal": [{"to": "3 N", "distance_Å": 1.94, "stretching_constant_eV_per_Å2": 8.1}, {"to": "1 N", "distance_Å": 1.95, "stretching_constant_eV_per_Å2": 7.6}], "principal_stiffnesses_against_moving_that_atom_alone_eV_per_Å2": {"Cu": [8.1, 9.2, 13.7], "Ga in the pure crystal": [18.4, 19.4, 19.4]}}, "PBEsol": {"mean_conductivity_at_300_K_W_per_m_K": {"pure": 221, "1e17 per cm³": 219, "1e18 per cm³": 209, "1e19 per cm³": 161, "1e20 per cm³": 72.0, "1e21 per cm³": 18.1}, "defects_per_cm3_that_lower_it_by": {"a tenth": 2.2e+18, "half": 3.8e+19}, "with_1e20_defects_per_cm3": {"fall_at_300_K_percent": 67, "added_thermal_resistivity_at_300_K_m_K_per_kW": 9.4, "conductivity_at_300_K_with_part_of_the_scattering_W_per_m_K": {"the change of mass alone": 217, "the change of the bonds alone": 70.3}, "other_conductivities_W_per_m_K": {"across c, at 300 K": {"pure": 220, "with_defects": 70.4}, "along c, at 300 K": {"pure": 223, "with_defects": 75.2}, "at 200 K": {"pure": 367, "with_defects": 86.2}, "at 400 K": {"pure": 157, "with_defects": 61.9}, "at 600 K": {"pure": 97.0, "with_defects": 47.9}, "with boundaries that limit free paths to 20 nm, at 300 K": {"pure": 20.6, "with_defects": 16.0}, "with boundaries that limit free paths to 100 nm, at 300 K": {"pure": 58.6, "with_defects": 33.1}, "with boundaries that limit free paths to 1000 nm, at 300 K": {"pure": 138, "with_defects": 50.8}}, "below_which_half_of_the_heat_is_carried_by_relaxation_times_at_300_K": {"frequency_THz": {"pure": 3.4}, "free_path_nm": {"pure": 350}}, "mean_scattering_rates_of_phonons_at_300_K_per_ns": {"1 THz": {"by_the_defects": 2.4, "by_their_mass_alone": 0.00038, "by_their_bonds_alone": 2.4, "in_the_pure_crystal": 1.3}, "1.5 THz": {"by_the_defects": 20, "by_their_mass_alone": 0.002, "by_their_bonds_alone": 21, "in_the_pure_crystal": 2.4}, "2 THz": {"by_the_defects": 120, "by_their_mass_alone": 0.0067, "by_their_bonds_alone": 130, "in_the_pure_crystal": 4.1}, "3 THz": {"by_the_defects": 83, "by_their_mass_alone": 0.042, "by_their_bonds_alone": 82, "in_the_pure_crystal": 13}, "4 THz": {"by_the_defects": 68, "by_their_mass_alone": 0.25, "by_their_bonds_alone": 73, "in_the_pure_crystal": 33}, "6 THz": {"by_the_defects": 39, "by_their_mass_alone": 1.2, "by_their_bonds_alone": 42, "in_the_pure_crystal": 29}}}, "lowest_resonance": {"frequency_THz": 2.4}, "the_guest's_neighbours": [{"to": "2 N", "distance_Å": 1.97, "stretching_constant_eV_per_Å2": 4.8}, {"to": "1 N", "distance_Å": 1.98, "stretching_constant_eV_per_Å2": 4.5}, {"to": "1 N", "distance_Å": 1.99, "stretching_constant_eV_per_Å2": 4.1}], "Ga's_neighbours_in_the_pure_crystal": [{"to": "4 N", "distance_Å": 1.95, "stretching_constant_eV_per_Å2": 7.9}], "principal_stiffnesses_against_moving_that_atom_alone_eV_per_Å2": {"Cu": [7.5, 9.4, 12.5], "Ga in the pure crystal": [17.7, 18.4, 18.4]}}}, "agreement": "At 300 K, 1e20 of these defects per cm³ lower the mean conductivity by 51% in r²SCAN, 55% in HSE06 and 67% in PBEsol. So the methods disagree on the added resistivity, whose largest value is 2.09 times the smallest. Beside that of the Ga that it replaces, the guest's mean stiffness is 44% lower in r²SCAN, 46% lower in HSE06 and 46% lower in PBEsol. In every method the change of the bonds alone scatters more than that of mass. The lowest resonance is at 8.0 THz in r²SCAN, 7.5 THz in HSE06 and 2.4 THz in PBEsol.", "structure": {"host": {"cell_in_Å": {"r²SCAN": {"a": 3.189, "c": 5.193}, "HSE06": {"a": 3.184, "c": 5.18}, "PBEsol": {"a": 3.181, "c": 5.182}}, "sites_in_r²SCAN": [["Ga", "2b", 0.3333, 0.6667, 0.0], ["N", "2b", 0.3333, 0.6667, 0.3768]], "starting_structure": "a calculated one from the Materials Project"}, "the_guest's_place_in_r²SCAN_as_fractions_of_the_cell": [0.355, 0.678, 0.993], "nearby_atoms_in_r²SCAN_in_Å_from_the_guest_with_x_along_a_and_y_in_the_plane_of_a_and_b": [["Cu", 0.0, 0.0, 0.0], ["N", 1.57, -1.01, -0.6], ["N", -0.08, 1.87, -0.59], ["N", -0.05, -0.02, 2.0], ["N", -1.65, -0.96, -0.6], ["Ga", -0.06, 1.81, -2.54], ["Ga", 1.54, -0.96, -2.55], ["Ga", 3.13, -0.04, 0.04], ["Ga", 1.53, 2.73, 0.04], ["Ga", 1.55, -0.96, 2.61], ["Ga", -1.63, -0.95, -2.56], ["Ga", -0.06, 1.82, 2.62], ["N", -0.05, -0.03, -3.2], ["Ga", -1.66, 2.75, 0.04], ["Ga", 1.55, -2.81, 0.04], ["Ga", -3.22, -0.01, 0.04], ["Ga", -1.65, -0.95, 2.62], ["Ga", -1.62, -2.79, 0.04]]}, "notes": {"on all the methods": ["These values are for this defect alone, spread at random, with no clusters or precipitates. The higher concentrations may be far more than the crystal can dissolve.", "Scattering by the defect's spin, or by its hopping between equivalent distortions, is left out.", "In r²SCAN the defect has less symmetry in the small supercell than in the large one. So where HSE06 and PBEsol split neighbours or stiffnesses that are alike in r²SCAN, that's probably their small supercell's doing.", "Spin–orbit coupling is left out.", "In r²SCAN, the added resistivity at 1e20 per cm³ changes by 1.5% without the finest mesh of wavevectors, by relaxation times, and by 8.6% if the second neighbours' own force constants come from the strain alone.", "The pure crystal's own force constants and scattering rates were calculated once beforehand, in 599 core-hours, which the runs below leave out."], "on PBEsol": ["Its highest filled level lies only 0.13 eV below the lowest empty one of that spin. The force constants are sensitive to that gap, and phonons may also scatter by exciting the electrons, which is left out."]}, "run_times": ["r²SCAN relaxation in VASP, 6 runs (72 to 192 atoms): 1,336 to 12,115 s each on 32 vCPUs (AMD EPYC, Intel Xeon).", "r²SCAN relaxation in VASP (72 atoms): 1,903 s on 16 vCPUs (AMD EPYC).", "r²SCAN force constants in VASP, 18 runs (72 atoms): 1,169 to 4,386 s each on 16 vCPUs (AMD EPYC, Intel Xeon).", "the change in the force constants, and the supercell's stability, 4 runs: 2 s each on 4 vCPUs (AMD EPYC, Intel Xeon).", "r²SCAN force constants in VASP, 4 runs (192 atoms): 5,845 to 20,398 s each on 32 vCPUs (AMD EPYC).", "the T-matrix, and the Boltzmann equation in phono3py, 3 runs: 195 to 249 s each on 16 vCPUs (AMD EPYC, Intel Xeon).", "the scattering's phase shifts, for any resonances, 3 runs: 64 to 91 s each on 16 vCPUs (AMD EPYC, Intel Xeon).", "HSE06 relaxation in VASP, 3 runs (72 atoms): 1,845 to 5,111 s each on 32 vCPUs (AMD EPYC).", "HSE06 single point, with the orbitals' phases, in VASP (72 atoms): 1,620 s on 32 vCPUs (AMD EPYC).", "HSE06 force constants in VASP, 5 runs (72 atoms): 5,316 to 8,655 s each on 32 vCPUs (AMD EPYC, Intel Xeon).", "PBEsol relaxation in VASP (72 atoms): 700 s on 16 vCPUs (Intel Xeon).", "PBEsol force constants in VASP, 2 runs (72 atoms): 774 to 2,643 s each on 16 vCPUs (AMD EPYC, Intel Xeon)."]}